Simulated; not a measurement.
{"formula": "Cs3(B12H12)Cl", "space_group": "R-3m", "property": "surface energy and band edges", "of": {"face": "(1 0 -1 1)", "terminations": ["half a plane of Cs2Cl, with H at 0.79 Å beneath it as cut", "half a plane of Cs2Cl, with H at 0.79 Å beneath it as cut"]}, "method": {"name": "r²SCAN on a slab, with HSE06 for the band edges that are marked so", "program": "dft", "known_error": "In our tests on ten faces, ionisation energies were on average 0.4 eV off in HSE06 and 0.8 in r²SCAN, and up to 1.1 and 1.7 too low (MgO), and seven faces' affinities 0.3 and 0.4 eV off on average, and up to 0.9 and 1.2; the surface energy is untested."}, "notes": ["The cut leaves half of one plane on each side, and a face that ends in a whole plane can have very different values.", "The cut breaks 19.5 Cs–H (3.08 to 3.37 Å) and 3.9 Cs–Cl (3.58 Å) bonds per nm², besides 5.8 H–Cl (3.46 Å) contacts, for the two new faces together.", "The slab's two sides end in the same planes, but their atoms may lie differently, so its energy and stress are their means, and any pair of numbers has one for each.", "The slab is bare and stoichiometric. A learned potential (PET-OMat) chose its cut and starting positions, from which r²SCAN relaxed it, with its middle held. A reconstruction may have been missed.", "The remaining notes are on the crystal's structure and ground state.", "The gap in r²SCAN is typically 20 to 30% too narrow, by our tests."], "caution": "Some of these results are doubtful; see the notes after them.", "structure": {"cell": {"a": 10.387, "c": 11.784}, "sites": [["Cs", "9d", 0.5, 0, 0.5], ["B", "18h", 0.0569, 0.9431, 0.3862], ["B", "18h", 0.0922, 0.9078, 0.5271], ["H", "18h", 0.0976, 0.9024, 0.306], ["H", "18h", 0.1575, 0.8425, 0.5473], ["Cl", "3a", 0, 0, 0]], "relaxed_in": "r²SCAN", "starting_structure": "a calculated one from the Materials Project", "slab": {"atoms": 168, "thickness_A": 21.5, "surface_cell": {"a": 7.17, "b": 14.34, "gamma": 87.2}}}, "values": {"mean_surface_energy_J_per_m2": 0.2, "ionisation_energy_eV": [5.67, 5.69], "electron_affinity_eV": [0.05, 0.07], "ionisation_energy_hse06_eV": [6.26, 6.28], "electron_affinity_hse06_eV": [-0.11, -0.09], "mean_tensile_surface_stress_averaged_over_directions_N_per_m": 0.0, "outer_atoms_move_out_from_slab_middle_A": [{"Cs": {"least": -0.32, "greatest": -0.21}, "Cl": -0.01}, {"Cs": {"least": -0.34, "greatest": -0.2}, "Cl": 0.01}]}, "ground_state": {"method": "r²SCAN", "program": "dft", "energy_above_hull_meV_per_atom": 0, "magnetic_order": "none"}, "notes_on_the_results": {"notes": ["Those differ slightly, which adds to the error of any difference between the runs, and can by itself fail a check.", "Another cut of this face gives 0.27 J/m².", "Another cut of this face, which the learned potential puts about as low or lower, wasn't calculated to the end or failed a check."]}, "run_times": {"this_property": ["The learned potential PET-OMat, first guess at the structure, which DFT may not use (28 atoms): 11 s on 4 vCPUs (AMD EPYC).", "The learned potential PET-OMat, screening and relaxations of candidate slabs, 4 runs: from 2.0 min (at most 128 atoms, 1 face) to 6.2 min (at most 128 atoms, 10 faces) on 16 vCPUs (AMD EPYC), summing to 17 min.", "r²SCAN relaxation in a fixed cell, 8 runs (cell with vacuum): from 30 s (84 atoms, 6 k-points, 5 steps) to 1.9 min (168 atoms, 6 k-points, 4 steps) on 16 vCPUs (Intel Xeon), summing to 8.9 min.", "r²SCAN single point, 16 runs: from 12 s (56 atoms, 24 k-points) to 1.7 min (168 atoms, 6 k-points, cell with vacuum) on 16 vCPUs, summing to 11 min.", "r²SCAN single point, 3 runs (28 atoms): from 8 s (36 k-points) to 25 s (45 k-points) on 4 vCPUs (Intel Xeon), summing to 53 s.", "r²SCAN single point with band energies, 4 runs (cell with vacuum): from 65 s (84 atoms, 9 k-points, bands at 17 k-points) to 5.4 min (168 atoms, 6 k-points, bands at 17 k-points) on 16 vCPUs (Intel Xeon), summing to 13 min.", "r²SCAN single point with band energies (28 atoms, 3×3×3 k-mesh, bands at 1 k-point): 6 s on 4 vCPUs (Intel Xeon).", "HSE06 single point with band energies (28 atoms, 3×3×3 k-mesh, bands at 3 k-points): 39 s on 16 vCPUs (Intel Xeon).", "HSE06 single point, 4 runs (cell with vacuum): from 36 s (56 atoms, 4 k-points) to 2.5 min (112 atoms, 4 k-points) on 16 vCPUs, summing to 6.7 min.", "r²SCAN single point, 2 runs (84 atoms, cell with vacuum): 43 s (9 k-points) and 5.0 min (64 k-points) on 16 vCPUs.", "Together these used 17 vCPU-hours.", "These runs were for 5 cuts of its faces together."]}}